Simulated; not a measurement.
{"formula": "MgZnSe2", "space_group": "P-4m2", "property": "a dopant's or impurity's charge states, levels and formation energy", "of": {"defect": "Ga on Mg's site"}, "series": ["Guests on Mg's site in MgZnSe2 (P-4m2)", "Ga on Mg's site in different crystals"], "results": {"r²SCAN+rVV10": {"method": {"name": "r²SCAN+rVV10 supercell at one k-point, searched from several starting structures in PBEsol, corrected for its size, and set against HSE06's band edges, with the energies of the states that are stable or nearly so from a larger supercell of 96 atoms", "program": "VASP 6.6.1 for the supercells and the alignment of the band edges, and our DFT code for the host's permittivities, gap in HSE06 and competing phases, with our own scripts for the search, the relaxations and the size correction", "known_error": "As it's run here, 16 levels of single donors were 0.12 eV from measured ones on average, or 39% of their mean depth. It gave no value for 4 more, which may be the harder ones. The tests of the method as it's run here weren't blind: the calculation, and our rules for which values count, were refined after results on those cases had been seen, though nothing was fitted to them. With earlier builds and no larger supercell, a blind test missed our pass mark on 20 donors, whose depths were 0.15 eV from measured ones on average (75% of the mean depth). Formation energies were checked only for 8 interstitial 3d metals in Si, and were 0.43 eV (16%) from measured ones on average, and mostly too low.", "formation_energies": "They are VASP's, all lowered by 0.04 eV, which is our DFT code's difference from it on single points at a charge of +1, each with its own elements. That is because VASP's PAW files here are lighter."}, "values": {"host_band_gap_in_HSE06_eV": 2.94, "stable_charges": [1, 0], "further_charges_may_be_stable": true, "transition_levels": [{"charges": "+1/0", "above_valence_band_eV": null, "below_conduction_band_eV": null}], "formation_energy_with_fermi_level_at_valence_band_top_eV": {"+1": -1.62, "0": null, "-1": 3.93}, "formation_energy_with_fermi_level_in_mid_gap_eV": -0.15, "growth_for_these_energies": {"favours_the_defect": "most", "chemical_potentials_from_elements_at_0_K_eV": {"Ga": 0.0, "Mg": -1.59}, "in_equilibrium_with": ["the phases into which the crystal would decompose, in its place", "solid GaSe from the Materials Project", "solid MgSe from the Materials Project"]}, "unpaired_electrons": {"+1": 0, "0": 1}}, "bader_charges": {"method": "Bader's partition of r²SCAN+rVV10's density in our DFT code, on VASP's structures and spins, in units of e. They are usually much smaller than formal charges.", "by_the_cell's_charge": {"+1": {"guest": 1.12, "atom_that_it_replaces": 1.65, "nearest_neighbours": [{"element": "Se", "count": 4, "mean_charge": -0.98, "in_the_perfect_crystal": -1.25}]}}}, "second_code": {"method": "Our DFT code repeated the stable states in r²SCAN+rVV10 as single points on VASP's structures and spins, with its own PAW files and its own energies of the elements. It then searched each for a lower electronic state, with the spin free and the atoms held. The structures, the band edges, any change in a larger supercell and any hydrogen-like estimate are taken from the first calculation, so those aren't checked. For a localised carrier only the closed shell at its structure was repeated, since its energy is taken from that.", "formation_energy_from_the_elements_in_mid_gap": {"VASP_eV": 1.49, "dft_eV": 1.45, "difference_as_percent": -2.8}, "search_by_charge": {"+1": "It found no state more than 0.05 eV lower."}}}, "HSE06": {"method": {"name": "HSE06 supercell at one k-point, with the atoms relaxed from where r²SCAN+rVV10 left them after a search in PBEsol, and corrected for its size, with r²SCAN+rVV10's changes of energy in a larger supercell of 96 atoms", "program": "Our DFT code, after the semilocal runs in VASP 6.6.1, with our own scripts for the search, the relaxations and the size correction", "known_error": "As it's run here, 19 levels of single donors were 0.10 eV from measured ones on average, or 32% of their mean depth. It gave no value for 1 more, which may be the harder ones. The tests of the method as it's run here weren't blind: the calculation, and our rules for which values count, were refined after results on those cases had been seen, though nothing was fitted to them. With an earlier build of VASP, no larger supercell and the atoms held, a blind test missed our pass mark on 20 donors, whose depths were 0.13 eV from measured ones on average (59% of the mean depth)."}, "values": {"host_band_gap_eV": 2.94, "stable_charges": null, "transition_levels": [{"charges": "+1/-1", "above_valence_band_eV": null, "below_conduction_band_eV": null}]}}, "DD-RSH-CAM": {"method": {"name": "DD-RSH-CAM supercell at one k-point, with the atoms relaxed from where r²SCAN+rVV10 left them after a search in PBEsol, and corrected for its size, with r²SCAN+rVV10's changes of energy in a larger supercell of 96 atoms", "program": "Our DFT code, after the semilocal runs in VASP 6.6.1, with our own scripts for the search, the relaxations and the size correction", "known_error": "As it's run here, 20 levels of single donors were 0.15 eV from measured ones on average, or 50% of their mean depth, and mostly too deep. The tests of the method as it's run here weren't blind: the calculation, and our rules for which values count, were refined after results on those cases had been seen, though nothing was fitted to them. With an earlier build of VASP, no larger supercell and the atoms held, a blind test missed our pass mark on 17 donors, whose depths were 0.19 eV from measured ones on average (79% of the mean depth)."}, "values": {"host_band_gap_eV": 3.75, "stable_charges": [1, -1], "further_charges_may_be_stable": true, "transition_levels": [{"charges": "+1/-1", "above_valence_band_eV": 3.41, "below_conduction_band_eV": 0.34}]}}}, "agreement": "The functionals r²SCAN+rVV10 and DD-RSH-CAM agree that this defect can turn positive (a donor level), but not on whether it can also turn negative (an acceptor level): in r²SCAN+rVV10 it is stable at a charge of +1 and 0; in DD-RSH-CAM at +1 and −1. A level counts here however deep it is, and needn't dope the crystal. Further charges may be stable in each. The defect has no settled list of charges in HSE06. No level has a value in two of them. Levels that aren't settled in r²SCAN+rVV10 and HSE06 are left out of this comparison, and may differ more. These results aren't independent: the hybrids start from r²SCAN+rVV10's structures and spins, or from each other's, and try no other charge, and r²SCAN+rVV10 takes HSE06's band edges.", "formation_energy_from_the_elements_in_mid_gap": {"about": "The guest comes from its element at 0 K, and any atom that it replaces returns to its own, so no compound limits their chemical potentials. The Fermi level is in the middle of HSE06's gap, and each method has its own lowest charge there. The elements have r²SCAN's structures and magnetic orders in each method, but for weak moments and moves worth under 0.05 eV, and any change that r²SCAN found in a larger supercell is added in each. Unless it's noted otherwise, the r²SCAN and rev-vdW-DF2 values are VASP's, shifted by our DFT code's difference from it on single points in r²SCAN. The HSE06 value comes from the same code and supercells as its levels, with no dispersion forces. The rev-vdW-DF2 value comes from single points in VASP on r²SCAN's structures and spins, at each charge within 0.5 eV of the lowest in r²SCAN. HSE06's and rev-vdW-DF2's formation energies haven't been checked against measurements.", "r²SCAN+rVV10": {"program": "VASP, shifted towards our DFT code", "charge": 1, "energy_eV": 1.45}, "HSE06": {"program": "our DFT code", "charge": 1, "energy_eV": 1.24, "by_charge_with_fermi_level_at_valence_band_top_eV": {"+1": -0.23}}, "rev-vdW-DF2": {"program": "VASP, shifted towards our DFT code", "charge": 1, "energy_eV": 1.28}, "agreement": {"on_the_sign": "they agree", "spread_eV": 0.21, "spread_as_percent_of_the_mean_size": 16}}, "explaining_quantities": {"about": "These are for the first supercell, and the charges that came out stable, except those whose energy is only an estimate. Each functional relaxes from the last one's structure, and stops once it's predicted to gain under 8 meV more (16 in r²SCAN, after its first step), so distances may be a few hundredths of an Å off its own minimum, or still the last one's. One k-point can split bonds that should be equal, by as much as 6% for a soft centre in a narrow gap, and so a splitting of that size doesn't show a real distortion. A guest's move off its site may be false too. Orbitals are Kohn–Sham ones at the supercell's one k-point, which misses the band edges, and count from that functional's own valence-band top with no correction for the cell's charge, so they aren't transition levels. The nearest atoms needn't all be bonded.", "host_band_edges_on_r²SCAN+rVV10's_structure_with_the_mean_potentials_aligned": {"r²SCAN+rVV10": {"valence_band_top_eV": 0.0, "conduction_band_bottom_eV": 2.42}, "HSE06": {"valence_band_top_eV": -0.35, "conduction_band_bottom_eV": 2.6}}, "host_static_permittivity_in_r²SCAN_principal_values": [7.8, 8.1, 8.1], "r²SCAN+rVV10": {"moments_and_shares": "within VASP's atomic spheres", "nearest_atoms_of_the_replaced_atom_Å": {"Se": [2.55, 2.55, 2.55, 2.55]}, "by_charge": {"+1": {"no_atom_moved_in_this_functional": true, "nearest_atoms_Å": {"Se": [2.44, 2.44, 2.44, 2.44]}, "guest_off_its_site_Å": 0.02, "largest_move_of_a_host_atom_Å": 0.11, "the_cell's_moment_μB": 0, "highest_filled_orbital": {"eV": -0.28, "percent_on_the_guest": 0}, "lowest_empty_orbital": {"eV": 2.94, "percent_on_the_guest": 32}}, "0": {"is_settled": false, "nearest_atoms_Å": {"Se": [2.6, 2.6, 2.6, 2.6]}, "guest_off_its_site_Å": 0.01, "largest_move_of_a_host_atom_Å": 0.07, "percent_of_the_trapped_carrier_on_the_guest": 37}}}, "HSE06": {"moments_and_shares": "Hirshfeld's and Voronoi's, in our DFT code", "nearest_atoms_of_the_replaced_atom_Å": {"Se": [2.54, 2.54, 2.54, 2.54]}, "by_charge": {"+1": {"is_settled": false, "no_atom_moved_in_this_functional": true, "nearest_atoms_Å": {"Se": [2.44, 2.44, 2.44, 2.44]}, "guest_off_its_site_Å": 0.02, "largest_move_of_a_host_atom_Å": 0.11, "the_cell's_moment_μB": 0, "highest_filled_orbital": {"eV": -0.31, "percent_on_the_guest": 0}, "lowest_empty_orbital": {"eV": 3.58, "percent_on_the_guest": 20}}, "-1": {"is_settled": false, "nearest_atoms_Å": {"Se": [2.58, 2.58, 2.71], "Mg": [2.82], "Zn": [3.01, 3.01]}, "guest_off_its_site_Å": 1.58, "largest_move_of_a_host_atom_Å": 0.26, "the_cell's_moment_μB": 0, "highest_filled_orbital": {"eV": 1.55, "percent_on_the_guest": 30}, "lowest_empty_orbital": {"eV": 4.07, "percent_on_the_guest": 1}}}}, "DD-RSH-CAM": {"moments_and_shares": "Hirshfeld's and Voronoi's, in our DFT code", "nearest_atoms_of_the_replaced_atom_Å": {"Se": [2.54, 2.54, 2.54, 2.54]}, "by_charge": {"+1": {"no_atom_moved_in_this_functional": true, "nearest_atoms_Å": {"Se": [2.43, 2.43, 2.43, 2.43]}, "guest_off_its_site_Å": 0.02, "largest_move_of_a_host_atom_Å": 0.11, "the_cell's_moment_μB": 0, "highest_filled_orbital": {"eV": -0.31, "percent_on_the_guest": 0}, "lowest_empty_orbital": {"eV": 4.43, "percent_on_the_guest": 20}}, "-1": {"nearest_atoms_Å": {"Se": [2.58, 2.58, 2.69], "Mg": [2.82], "Zn": [3.01, 3.02]}, "guest_off_its_site_Å": 1.56, "largest_move_of_a_host_atom_Å": 0.25, "the_cell's_moment_μB": 0, "highest_filled_orbital": {"eV": 1.8, "percent_on_the_guest": 32}, "lowest_empty_orbital": {"eV": 4.88, "percent_on_the_guest": 1}}}}}, "structure": {"host": {"relaxed_in": "r²SCAN+rVV10", "relaxed_by": "our DFT code", "cell": {"a": 4.081, "c": 5.816}, "sites": [["Mg", "1a", 0, 0, 0], ["Zn", "1c", 0.5, 0.5, 0.5], ["Se", "2g", 0, 0.5, 0.2628]], "starting_structure": "an ordered model of a disordered alloy, made by putting other elements into a structure from the Materials Project or the Crystallography Open Database and relaxing it with the learned potential PET-OMat"}, "defect_in_r²SCAN+rVV10": {"supercell_vectors_Å": [[-4.081, -8.161, -5.816], [4.081, -8.161, 5.816], [-8.161, 4.081, 5.816]], "the_16_nearest_atoms_from_the_guest_by_charge_Å": {"+1": [["Se", -1.96, 0.01, -1.45], ["Se", 0.01, -1.96, 1.45], ["Se", 1.97, 0.0, -1.44], ["Se", 0.0, 1.96, 1.46], ["Zn", 2.01, -2.07, -2.87], ["Mg", -4.08, 0.02, 0.06], ["Zn", -2.07, -2.01, 2.89], ["Zn", 2.02, 2.08, -2.87], ["Zn", 2.09, 2.0, 2.89], ["Zn", -2.0, 2.09, -2.89], ["Zn", -2.01, -2.07, -2.9], ["Zn", -2.07, 2.0, 2.9], ["Zn", 2.09, -2.0, 2.9], ["Mg", 0.0, -4.1, -0.03], ["Mg", 0.0, 4.1, -0.02], ["Mg", 4.11, -0.01, 0.03]], "0, not settled": [["Se", 0.01, -2.09, 1.55], ["Se", 0.01, 2.08, 1.57], ["Se", 2.08, -0.01, -1.57], ["Se", -2.07, -0.01, -1.58], ["Mg", 0.01, 4.08, -0.01], ["Mg", -4.08, -0.01, -0.01], ["Mg", 4.09, -0.01, 0.01], ["Mg", 0.01, -4.09, -0.01], ["Zn", -2.05, 2.04, 2.92], ["Zn", -2.04, -2.06, 2.91], ["Zn", 2.06, 2.04, 2.92], ["Zn", 2.05, 2.04, -2.92], ["Zn", -2.04, 2.04, -2.93], ["Zn", 2.06, -2.06, 2.91], ["Zn", -2.04, -2.06, -2.93], ["Zn", 2.05, -2.06, -2.93]]}}}, "notes": {"on all the methods": ["Charges from +1 to −1 were calculated, in a supercell of 48 atoms whose images lie 10.8 Å apart. There, at one mean-value k-point, away from Γ, VASP relaxed 32 defect structures with PBEsol, and then, with r²SCAN+rVV10, the best at each charge that the defect held. A relaxation stops, often at its first step in the second functional, once it is predicted to gain under 4 meV more in the first or 8 meV in the second (16 after its first step), and that gain is counted. One that runs out of steps may have up to 50 meV left. The size correction (after Kumagai and Oba) uses a static permittivity of 7.8 to 8.1 by axis. Of the structures in PBEsol, 20 began from random distortions, at charges of +1, 0 and −1. Where PBEsol left other forms near the best there, the lowest few were relaxed in r²SCAN+rVV10 too. Last, three in PBEsol began from the best structure of a nearby charge. That stage found no clearly lower state that is counted.", "Only the nearest neighbours are listed, so longer bonds may be left out.", "Every value leaves out spin–orbit coupling, which in r²SCAN+rVV10 narrows the host's gap by 0.12 eV (5%).", "The host was relaxed with its symmetry kept. On a coarser k-mesh that both codes took, VASP's gap with the supercell's PAW files differs from our DFT code's in HSE06 by −0.015 eV (−0.5%), and in DD-RSH-CAM by −0.023 eV (−0.6%).", "DD-RSH-CAM's share of exact exchange comes from the electronic permittivity in r²SCAN, and wasn't made self-consistent. Fitted to the screening in the random-phase approximation on r²SCAN's bands, its inverse range is 1.19 Å⁻¹.", "The search can still miss a lower structure. In 91 settled defects of a random sample, twelve further random starting structures at each charge that they held lowered the least energy at some Fermi level by over 0.1 eV in 11, in r²SCAN's first supercell. The median of those falls was 0.4 eV (17% of the gap), and the largest 1.9 eV. Counting unstable charges too, 27 of 424 states fell by over 0.1 eV. This record's values include no such further random structures.", "To scale any error here, 0.1 eV is 3.4% of this crystal's gap in HSE06. The tests and other runs of ours that the methods' notes cite mostly used earlier builds of the programs."], "on r²SCAN+rVV10": ["Aligned by the mean electrostatic potential, HSE06's valence-band top lies 0.35 eV below r²SCAN+rVV10's, and its conduction-band bottom 0.18 eV above r²SCAN+rVV10's, whose gap is 2.42 eV with the supercell's settings. Unless it is said below, a deep level stays put while those edges move, so its depth changes by that edge's shift.", "With r²SCAN+rVV10, VASP also relaxed the states that are stable or nearly so in a larger supercell, of 96 atoms whose images lie 14.2 Å apart, and corrected them likewise. That changed their energies by −0.02 eV at +1, −0.01 eV at 0, +0.01 eV at 0 with the electron trapped and 0.00 eV at −1. The results include those changes, while the structures and the relaxation that follows a capture are the first cell's. Any other charge takes the change of the nearest one that was repeated without a trapped carrier. Counting from the valence-band top, the first cell alone gave (+1/0) at 2.54 eV. Not all of that is settled.", "It isn't known whether the defect can turn negative.", "At a charge of +1, it has 4 Se at 2.44 Å, where Mg had 4 Se at 2.55 Å. At a charge of 0 the defect has the localised electron. 37% of its orbital is on one Ga, with 49% in all on four Se nearby. The Ga's 4 bonds to Se, of 2.44 Å, lengthen by 0.16 Å.", "At a charge of −1 it or the atoms near it can rearrange, but the best such structure that was found misses being stable by 0.05 eV where it comes nearest: it has 3 Se at 2.59 to 2.72 Å, 1 Mg at 2.81 Å and 2 Zn at 3.00 Å, where Mg had 4 Se at 2.55 Å (of which 1 Se is now 3.91 Å away), and lies 1.6 Å off the site.", "These energies put the crystal 29 meV per atom above its competing phases of other formulas, which is within the functional's error, so it is taken as level with them, which narrows the chemical potentials' range or fixes them.", "The following capture's numbers are only for information, and aren't settled, since the energy of one of its two charges isn't. At a charge of 0 the defect can capture a hole from the valence-band top, which frees 2.57 eV. The atoms then move, by 3.7 amu^½ Å in mass-weighted distance, and give 0.65 eV to phonons, so the emission peaks at 1.92 eV. Of that relaxation, 0.12 eV is the correction for the cell's size, mostly for the ions' polarisation beyond it. The motion and its forces are only those within the cell. By the forces that set off that motion, the phonons' mean energy is 21 meV, and so the Huang–Rhys factor is 31. That makes the band 0.28 eV wide at half its height in the cold, and 0.44 eV at 300 K. The two states' parabolas cross 1.4 eV up, which is the classical barrier to capture without light. Any error in HSE06's gap passes into these energies.", "At a charge of 0 the electron is loosely trapped. In our tests such ones came out up to 1.1 eV deeper than in HSE06, so that charge's energy and levels aren't settled.", "These numbers aren't settled, and are only for information. With the Fermi level at the valence-band top, the formation energy came out at 0.94 eV at a charge of 0. A localised carrier's energy is from an orbital of the distorted cell without it, and moves with its band edge from r²SCAN to HSE06. Counted from the valence-band top, the runs put the level (+1/0) at 2.57 eV.", "With the Fermi level less than 1.62 eV above the valence-band top its energy is below zero, so it would form until it had pushed the Fermi level back.", "HSE06 often makes so wide a gap too narrow, by a few tenths of an eV or, in the widest, by over 2 eV, so levels may lie further from one edge or both than is given, and one just inside the true gap may be missed. The edges' error also passes into the formation energies of charged states, and of those with a shallow or localised carrier.", "The chemical potentials rest on energies at 0 K in r²SCAN+rVV10, by our DFT code, of the elements, the host and any competing phases, each relaxed within its symmetry and searched for lower magnetic states in small cells. Those phases were picked from lists of known and predicted crystals by earlier calculations and learned potentials' estimates, so one may have been missed. Unmeasured cells that seem to be only the host with a little of the guest weren't counted.", "The formation energy depends only on the difference between the two chemical potentials, and other pairs may give the same."], "on HSE06": ["Our DFT code then relaxed the perfect cell and four of the defect's structures in HSE06, on the same lattice but without dispersion forces. The perfect cell's atoms moved by up to 0.01 Å, which gained 0.00 eV, and the defect's structures were given the same moves beforehand. The valence-band top and the gap of 2.94 eV are HSE06's by our DFT code for the crystal's own cell, whose atoms were relaxed likewise, but on a k-mesh and with its symmetry kept. That hardly changed the gap.", "At each structure's end our DFT code searched for a lower electronic state, with the net spin free. The atoms were held in that search, so it can miss a state that is lower only once they have moved. For the states that count it found none more than 0.03 eV lower.", "With r²SCAN+rVV10, VASP also relaxed the states that are stable or nearly so in a larger supercell, of 96 atoms whose images lie 14.2 Å apart, and corrected them likewise. That changed their energies by −0.02 eV at +1, +0.01 eV at 0 and 0.00 eV at −1. HSE06 wasn't run in that cell, and its energies at those charges are given the same changes. Any other charge takes the change of the nearest one that was repeated without a trapped carrier. Where its own electron is spread and not trapped, that state takes the change of the one without it.", "As the Fermi level rises through the gap, the defect's charge seems to go from +1 to −1. (+1/−1) isn't settled: at a charge of 0, the study in r²SCAN, with self-interaction taken out, traps its electron, and the hybrid binds it less than that study does, and by under 0.6 eV if at all, starting from a structure from that study. Whatever that state's energy, the charges +1 and −1 cross 2.87 eV above the valence-band top and 0.07 eV below the conduction-band bottom, so the donor level is at least that deep. The charge of −1 may not be stable at all, since the state at a charge of 0 may lie lower.", "Counting from the valence-band top, the study from r²SCAN+rVV10's energies, in the same gap, has (+1/0) at 2.57 eV. That study's energy at a charge of 0 isn't plain r²SCAN's, whose self-interaction tends to spread a carrier. The trapped electron's energy is taken from its orbital, as calculated in the same structure without that carrier. Not all of that study's levels are settled.", "At a charge of +1, it has 4 Se at 2.44 Å, where Mg had 4 Se at 2.55 Å. At a charge of −1, it has 3 Se at 2.58 to 2.71 Å, 1 Mg at 2.82 Å and 2 Zn at 3.01 Å, where Mg had 4 Se at 2.55 Å (of which 1 Se is now 3.87 Å away), and lies 1.6 Å off the site.", "The defect's own relaxation in HSE06 gained 0.00 eV at +1 and 0.00 eV at −1. With self-interaction taken out, the study in r²SCAN traps an electron 0.38 eV from the conduction-band bottom, at a charge of 0. Methods can differ by half an eV or more on such a carrier, even on one structure.", "These further numbers aren't settled. A state at a charge of 0 isn't counted, since a carrier is bound less than in r²SCAN with its self-interaction taken out. If it is counted, then by HSE06's own states, at +1, 0 and −1, (+1/0) lies 0.04 eV inside the conduction band.", "No starting structure put a second electron into the first one's distortion, so a state with two may lie lower than any here, which would deepen its level or add one.", "HSE06 often makes so wide a gap too narrow, by a few tenths of an eV or, in the widest, by over 2 eV, so levels may lie further from one edge or both than is given, and one just inside the true gap may be missed."], "on DD-RSH-CAM": ["Our DFT code then relaxed the perfect cell and four of the defect's structures in DD-RSH-CAM, on the same lattice but without dispersion forces. The perfect cell's atoms moved by up to 0.02 Å, which gained 0.04 eV, and the defect's structures were given the same moves beforehand. The valence-band top and the gap of 3.75 eV are DD-RSH-CAM's by our DFT code for the crystal's own cell, whose atoms were relaxed likewise, but on a k-mesh and with its symmetry kept. That widened the gap by 0.01 eV. DD-RSH-CAM's share of exact exchange falls from 100% at short range to 19% at long range, which is the inverse of the crystal's electronic permittivity, and is half way between at 0.4 Å.", "At each structure's end our DFT code searched for a lower electronic state, with the net spin free. The atoms were held in that search, so it can miss a state that is lower only once they have moved. For the states that count it found none more than 0.03 eV lower.", "With r²SCAN+rVV10, VASP also relaxed the states that are stable or nearly so in a larger supercell, of 96 atoms whose images lie 14.2 Å apart, and corrected them likewise. That changed their energies by −0.02 eV at +1, +0.01 eV at 0 and 0.00 eV at −1. DD-RSH-CAM wasn't run in that cell, and its energies at those charges are given the same changes. Any other charge takes the change of the nearest one that was repeated without a trapped carrier. Where its own electron is spread and not trapped, that state takes the change of the one without it.", "As the Fermi level rises through the gap, the defect's charge goes from +1 to −1. (+1/−1) lies 3.41 eV above the valence-band top and 0.34 eV below the conduction-band bottom. It takes more than one electron at once (negative U), and there the charge 0 lies 0.14 eV higher.", "Counting from the valence-band top, the study from r²SCAN+rVV10's energies, in HSE06's gap of 2.9 eV, has (+1/0) at 2.57 eV. That puts (+1/0) 0.38 eV below HSE06's conduction-band bottom. That study's energy at a charge of 0 isn't plain r²SCAN's, whose self-interaction tends to spread a carrier. The trapped electron's energy is taken from its orbital, as calculated in the same structure without that carrier. Not all of that study's levels are settled.", "At a charge of +1, it has 4 Se at 2.43 Å, where Mg had 4 Se at 2.54 Å. At a charge of −1, it has 3 Se at 2.58 to 2.69 Å, 1 Mg at 2.82 Å and 2 Zn at 3.01 Å, where Mg had 4 Se at 2.54 Å (of which 1 Se is now 3.85 Å away), and lies 1.6 Å off the site.", "The defect's own relaxation in DD-RSH-CAM gained 0.00 eV at +1, 0.00 eV at 0 and 0.01 eV at −1. With self-interaction taken out, the study in r²SCAN traps an electron 0.38 eV from the conduction-band bottom, at a charge of 0. Methods can differ by half an eV or more on such a carrier, even on one structure.", "The following capture's numbers are only for information, and aren't settled, since one of its two states isn't counted as stable. At a charge of −1 the defect can capture a hole from the valence-band top, which frees 3.27 eV. The atoms then rearrange, by 13.6 amu^½ Å in mass-weighted distance, and give 1.08 eV to phonons, so the emission peaks at 2.19 eV. Of that relaxation, 0.12 eV is the correction for the cell's size, mostly for the ions' polarisation beyond it. The motion and its forces are only those within the cell. An atom moves by 1.5 Å or more, even to the nearest copy of the final structure. By the forces that set off that motion, the phonons' mean energy is 18 meV, and so the Huang–Rhys factor is 61. That makes the band 0.33 eV wide at half its height in the cold, and 0.57 eV at 300 K. The two states' parabolas cross 1.1 eV up, which is the classical barrier to capture without light. Any error in DD-RSH-CAM's gap passes into these energies. This capture is at the level (0/−1), 3.27 eV above the valence-band top and 0.48 eV below the conduction-band bottom. That isn't among the levels above, since the state at a charge of 0 misses being stable by 0.14 eV where it comes nearest. In that state, with one unpaired electron and 79% of the atoms' spin on one Ga and four Se, it has 4 Se at 2.59 Å, where Mg had 4 Se at 2.54 Å.", "No starting structure put a second electron into the first one's distortion, so a state with two may lie lower than any here, which would deepen its level or add one."]}, "run_times": ["HSE06 single point, with a search for lower states, in our DFT code (48 atoms): 129 s on 8 vCPUs (AMD EPYC).", "HSE06 relaxation, with a search for lower states, in our DFT code, 5 runs (48 atoms): 86 to 427 s each on 8 vCPUs (AMD EPYC, Intel Xeon).", "HSE06 band edges of the host in our DFT code (4 atoms): 5 s on 16 vCPUs (AMD EPYC).", "HSE06 relaxation of the host's own cell in our DFT code (4 atoms): 27 s on 8 vCPUs (Intel Xeon).", "HSE06 band edges of the host in our DFT code (4 atoms): 19 s on 8 vCPUs (Intel Xeon).", "DD-RSH-CAM single point, with a search for lower states, in our DFT code, 2 runs (48 atoms): 221 to 224 s each on 8 vCPUs (AMD EPYC).", "DD-RSH-CAM relaxation, with a search for lower states, in our DFT code, 5 runs (48 atoms): 173 to 346 s each on 8 vCPUs (AMD EPYC, Intel Xeon).", "DD-RSH-CAM band edges of the host in our DFT code (4 atoms): 6 s on 16 vCPUs (AMD EPYC).", "DD-RSH-CAM relaxation of the host's own cell in our DFT code (4 atoms): 16 s on 8 vCPUs (Intel Xeon).", "DD-RSH-CAM band edges of the host in our DFT code (4 atoms): 14 s on 8 vCPUs (Intel Xeon).", "HSE06 single point of a reference in our DFT code, 2 runs (2 to 4 atoms): 17 to 23 s each on 8 vCPUs (AMD EPYC).", "r²SCAN+rVV10 single point, with a search for lower states, in our DFT code, 3 runs (48 atoms): 39 to 66 s each on 8 vCPUs (AMD EPYC, Intel Xeon).", "r²SCAN+rVV10 single point of a reference in our DFT code, 2 runs (2 to 4 atoms): 4 to 5 s each on 8 vCPUs (AMD EPYC, Intel Xeon)."]}